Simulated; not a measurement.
{"formula": "Ti3Fe2Ru", "space_group": "P4/mmm", "property": "altermagnetism and spin splitting", "method": {"name": "r²SCAN", "program": "dft", "known_error": "Its classing of a given order agreed with a second analysis for all 137 antiferromagnets in our tests, so it is as sure as the calculated order and structure."}, "notes": ["The remaining notes are on the crystal's structure and ground state.", "r²SCAN puts the magnetic metals Cr, Fe and Co too low in energy beside many of their compounds, so one that has been made can seem unstable, most of all where that element is among its competing phases.", "r²SCAN can give a metal moments that are too large, or that the real one lacks, and can choose the wrong order."], "caution": "The crystal's structure or ground state is in some doubt; see the notes after the results.", "structure": {"cell": {"a": 3.005, "c": 8.941}, "sites": [["Ti", "1a", 0, 0, 0], ["Ti", "2g", 0, 0, 0.3263], ["Fe", "2h", 0.5, 0.5, 0.164], ["Ru", "1d", 0.5, 0.5, 0.5]], "relaxed_in": "r²SCAN", "starting_structure": "a calculated one from the Alexandria database"}, "values": {"is_altermagnet": false, "largest_spin_moment_within_a_sphere_μB": 1.05}, "ground_state": {"method": "r²SCAN", "program": "dft", "energy_above_hull_meV_per_atom": 15, "magnetic_order": "antiferromagnetic", "kind_of_order_is_decided_in_this_method": false}, "notes_on_the_results": {"notes": ["In the calculated order, spins are opposed in all of the Fe–Ti1 pairs at 2.58 Å and in none of the Fe–Fe pairs at 2.93 Å. An element's sites are numbered as they come in the structure. The real crystal's pattern can be another.", "It isn't an altermagnet, since a translation takes one spin's atoms to the other's, which makes the two spins' bands the same at every k-point. None of the orders that were searched is one.", "The remaining notes are on the crystal's structure and ground state.", "The magnetic order is undecided, since the lowest states are too close to rank with confidence."]}}